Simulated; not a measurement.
{"material": "amorphous Ge₁₃Se₈₇", "family": "infrared chalcogenide glasses", "design": {"base": "Se", "second": "Ge", "second_percent": 13, "third": null, "third_percent": 0, "fourth": null, "fourth_percent": 0}, "nominal_atomic_percent": {"Ge": 13.0, "Se": 87.0}, "method": "One cell of this glass, which learned potentials quenched from the melt and DFT then relaxed. One cell's values scatter about the glass's. The melts were cooled under a load, which was chosen to bring six trial glasses near their measured densities. So fast a quench leaves more disorder than a real glass has, and the composition may really crystallise or unmix. VASP then calculated the cells in r²SCAN+rVV10 at one k-point, without spin. A cell counts as relaxed if no force is over 0.15 eV/Å. A learned potential proposes how the ions follow a strain or a field, and directions in which it slides are pinned. That can leave one cell's modulus a fifth too high. The moduli are Voigt's averages, an upper bound. Neighbours are counted within 0.4 Å of the sum of their covalent radii but not across four-membered rings, and their means are over the atoms. The mean bond length averages each kind of bond's median. The formation energy is from the elements' crystals and molecules, whose runs had their own cutoff and k-meshes, with no correction. The electrons' responses are plain r²SCAN's. The spectrum is of independent electrons on a finer mesh, with the empty bands raised by HSE06's shift. Tauc's line is fitted where α is 100,000 to 400,000 per cm. The index is at 1550 nm, from that spectrum alone. The index leaves out the defects' absorption, below the Tauc gap or under 0.25 eV in r²SCAN. A nearly gapless cell's index can be a fifth from the others'.", "check_against_measurements": {"summary": "Against measurements on chalcogenide films and glasses, this method's mean error, and its root-mean-square error in a change, were: density 3% low and 4% (32 cases, and 1 with no value); Young's modulus 14% low and 20% (32 cases); index 7% high and 11% (18 cases); dielectric constant κ 4% high and 24% (8 cases, and 2 with no value); Tauc gap 22% low and 29% (27 cases). Over amorphous materials of all sorts, they were 1% high and 2% for 50 bond lengths, and 1% high and 13% for 53 coordination numbers. Between like materials the Tauc gap did no better than predicting no change. There were too few cases to judge dielectric constant κ. No formation energy or thermal conductivity was compared.", "properties": {"density": {"bar": "met", "least_change_taken_as_resolved": "10%"}, "Young's modulus": {"bar": "missed, with an error in a change of 20%, against a bar of 13% and 44% for predicting no change", "least_change_taken_as_resolved": "22%"}, "refractive index": {"bar": "missed, with an error in a change of 11%, against a bar of 3.5% and 22% for predicting no change", "least_change_taken_as_resolved": "13%"}, "mean bond length": {"bar": "missed, with an error in a change of 2.7% among films, against a bar of 2% and 22% for predicting no change", "least_change_taken_as_resolved": "4%"}, "mean coordination number": {"bar": "missed, with an error in a change of 13% (15% among films), against a bar of 10% and 69% for predicting no change", "least_change_taken_as_resolved": "17%"}}, "failed": {"Tauc gap, between like materials": "an error in a change of 29%, against a bar of 9% and 24% for predicting no change"}}, "atoms_in_the_cell": {"Ge": 13, "Se": 87}, "density_g_per_cm3": 4.256, "youngs_modulus_gpa": 13.679, "mean_coordination": 2.26, "mean_bond_length_angstrom": 2.372, "formation_energy_ev_per_atom": -0.031, "static_dielectric_constant": 7.969, "refractive_index": 2.555, "tauc_gap_ev": 1.724, "bulk_modulus_gpa": 10.375, "shear_modulus_gpa": 5.342, "electronic_dielectric_constant": 6.524, "hse06_gap_between_levels_at_gamma_ev": 1.809, "failures": [], "structure_from_the_learned_potential": {"cubic_cell_side_angstrom": 14.534, "positions_angstrom": {"Ge": [[11.664, 3.491, 2.674], [3.895, 9.631, 6.634], [7.458, 12.728, 7.853], [5.102, 11.399, 13.977], [10.472, 9.276, 8.394], [11.493, 4.178, 13.904], [4.153, 13.159, 7.639], [14.508, 11.274, 11.752], [10.315, 0.243, 11.745], [2.25, 13.594, 13.028], [5.367, 9.038, 3.976], [11.498, 12.452, 13.267], [6.03, 8.472, 13.735]], "Se": [[14.172, 6.219, 8.803], [7.31, 7.036, 0.622], [0.003, 7.676, 12.401], [8.706, 11.934, 4.735], [12.054, 1.727, 4.263], [13.732, 3.425, 14.162], [13.313, 9.405, 6.3], [8.492, 8.473, 2.093], [5.883, 12.906, 6.09], [2.603, 0.505, 0.351], [8.835, 13.768, 1.559], [0.596, 12.792, 10.013], [3.985, 9.393, 0.03], [8.19, 4.626, 2.926], [3.638, 2.843, 2.681], [10.454, 14.186, 9.436], [12.681, 10.215, 8.418], [11.508, 10.282, 5.085], [0.097, 2.551, 8.307], [4.812, 7.011, 2.867], [3.525, 10.519, 4.425], [6.782, 2.319, 0.673], [6.054, 8.701, 6.227], [5.402, 6.773, 12.155], [11.357, 1.73, 8.852], [12.206, 10.683, 11.852], [10.196, 7.485, 12.884], [7.383, 6.053, 11.11], [14.331, 1.086, 4.078], [3.298, 7.296, 9.158], [6.896, 6.57, 8.851], [4.792, 0.177, 9.313], [3.075, 0.754, 5.045], [2.138, 13.805, 6.535], [4.808, 5.573, 8.571], [2.284, 4.938, 12.068], [0.604, 12.105, 13.866], [2.839, 2.742, 12.497], [6.74, 2.479, 5.572], [5.456, 12.857, 1.317], [7.118, 10.7, 9.112], [10.4, 5.276, 3.66], [3.324, 6.109, 4.514], [13.765, 7.04, 3.74], [2.49, 2.345, 8.394], [0.119, 10.224, 2.64], [11.177, 13.71, 1.914], [12.45, 0.033, 12.77], [4.186, 12.56, 12.124], [0.847, 7.261, 0.012], [14.122, 4.117, 9.918], [6.94, 10.148, 2.536], [11.721, 7.113, 11.03], [13.651, 4.519, 1.714], [9.842, 3.927, 6.57], [14.43, 13.762, 2.69], [9.075, 2.24, 12.135], [1.215, 9.306, 11.229], [6.78, 4.703, 4.73], [10.349, 6.982, 9.155], [7.195, 0.103, 9.25], [10.341, 2.744, 0.858], [12.642, 5.796, 7.099], [5.209, 2.616, 11.87], [1.292, 0.213, 11.173], [9.047, 2.056, 5.427], [14.023, 11.892, 4.219], [11.684, 11.642, 0.95], [5.985, 1.023, 13.304], [9.214, 12.985, 12.818], [3.723, 11.004, 8.564], [11.552, 6.529, 14.508], [14.059, 5.301, 5.272], [2.267, 7.956, 7.148], [3.228, 2.909, 6.328], [2.244, 4.652, 3.016], [9.564, 12.783, 6.756], [2.898, 6.203, 13.97], [3.188, 13.263, 1.789], [5.146, 3.847, 1.018], [7.989, 13.971, 3.715], [9.298, 10.656, 9.971], [1.21, 8.502, 3.767], [7.128, 10.468, 13.118], [10.668, 3.932, 11.71], [9.781, 8.971, 6.12], [9.512, 3.212, 8.76]]}}, "structure_relaxed_by_dft": {"cubic_cell_side_angstrom": 14.501, "positions_angstrom": {"Ge": [[11.668, 3.43, 2.644], [3.855, 9.661, 6.675], [7.459, 12.737, 7.855], [5.042, 11.328, 13.889], [10.521, 9.279, 8.376], [11.468, 4.148, 13.867], [4.16, 13.195, 7.69], [14.401, 11.249, 11.747], [10.26, 0.183, 11.742], [2.211, 13.576, 12.953], [5.336, 9.115, 3.97], [11.415, 12.36, 13.317], [5.958, 8.405, 13.678]], "Se": [[14.145, 6.197, 8.701], [7.29, 6.988, 0.564], [0.091, 7.624, 12.232], [8.662, 11.86, 4.754], [12.093, 1.718, 4.28], [13.699, 3.332, 14.059], [13.458, 9.546, 6.314], [8.443, 8.379, 2.125], [5.861, 12.938, 6.109], [2.615, 0.535, 0.301], [8.726, 13.733, 1.542], [0.469, 12.762, 9.976], [3.932, 9.338, 0.043], [8.256, 4.622, 2.93], [3.426, 2.955, 2.564], [10.477, 13.987, 9.462], [12.741, 10.19, 8.48], [11.638, 10.371, 5.112], [0.17, 2.539, 8.109], [4.857, 7.068, 2.859], [3.476, 10.566, 4.478], [6.608, 2.1, 0.941], [5.986, 8.676, 6.215], [5.316, 6.646, 12.172], [11.566, 1.533, 9.01], [12.145, 10.517, 11.975], [10.033, 7.331, 12.922], [7.326, 6.045, 11.098], [14.356, 1.092, 3.97], [3.25, 7.286, 9.194], [6.817, 6.598, 8.84], [4.814, 0.261, 9.355], [3.106, 0.707, 4.99], [2.141, 13.841, 6.565], [4.749, 5.565, 8.547], [2.275, 4.929, 12.026], [0.58, 12.092, 13.839], [2.777, 2.726, 12.437], [6.743, 2.577, 5.634], [5.424, 12.767, 1.268], [7.176, 10.692, 9.098], [10.47, 5.229, 3.684], [3.442, 6.106, 4.525], [13.651, 7.081, 3.603], [2.567, 2.441, 8.257], [0.225, 10.259, 2.5], [11.05, 13.734, 1.93], [12.386, 14.471, 12.783], [4.133, 12.51, 12.047], [0.792, 7.255, 14.423], [14.02, 4.062, 9.727], [6.966, 10.129, 2.495], [11.582, 7.104, 11.05], [13.668, 4.407, 1.659], [10.077, 3.699, 6.532], [14.411, 13.754, 2.544], [9.026, 2.202, 12.086], [1.254, 9.365, 11.171], [6.925, 4.822, 4.789], [10.289, 6.975, 9.124], [7.224, 0.117, 9.305], [10.27, 2.729, 0.856], [12.555, 6.002, 7.01], [5.21, 2.706, 12.035], [1.209, 0.212, 11.101], [8.988, 1.941, 5.401], [14.112, 11.93, 4.129], [11.605, 11.633, 1.061], [5.899, 0.988, 13.344], [9.131, 12.912, 12.839], [3.761, 11.027, 8.63], [11.529, 6.501, 14.491], [13.897, 5.362, 5.155], [2.213, 7.985, 7.203], [3.251, 2.934, 6.143], [2.168, 4.861, 3.006], [9.545, 12.819, 6.725], [2.84, 6.096, 14.015], [3.156, 13.21, 1.722], [5.2, 3.865, 1.156], [7.811, 13.827, 3.709], [9.354, 10.667, 9.968], [1.145, 8.518, 3.711], [7.052, 10.375, 12.997], [10.578, 3.938, 11.687], [9.915, 8.968, 6.087], [9.778, 3.04, 8.735]]}}, "run_times": ["melt and quench on a learned NEP in LAMMPS, and an anneal on PET-MAD-S 1.6, 6 runs (100 atoms): 1,017 to 1,176 s each on 4 vCPUs (AMD EPYC).", "r²SCAN+rVV10 relaxation in VASP, 6 runs (100 atoms): 419 to 1,394 s each on 16 vCPUs (AMD EPYC, Intel Xeon).", "r²SCAN response to a field in VASP, 4 runs (100 atoms): 1,556 to 2,713 s each on 16 vCPUs (AMD EPYC, Intel Xeon).", "r²SCAN+rVV10 force constants in VASP, 4 runs (100 atoms): 527 to 713 s each on 16 vCPUs (AMD EPYC).", "r²SCAN+rVV10 elastic constants in VASP, 6 runs (100 atoms): 712 to 1,462 s each on 16 vCPUs (AMD EPYC, Intel Xeon).", "HSE06 levels in VASP, 4 runs (100 atoms): 146 to 240 s each on 16 vCPUs (AMD EPYC, Intel Xeon).", "r²SCAN optical spectrum in VASP, 4 runs (100 atoms): 519 to 1,021 s each on 16 vCPUs (AMD EPYC)."]}